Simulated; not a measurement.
{"formula": "WMo2Te4S2", "space_group": "P3m1", "property": "dielectric response", "method": {"name": "r²SCAN perturbation theory for the field, and r²SCAN+rVV10 finite displacements for the vibrations, at 0 K", "program": "dft", "known_error": "In our tests against measurements, in r²SCAN, electronic permittivities were typically 5% off (81 crystals)."}, "notes": ["HSE06, or a U, can also open a gap in a crystal that is really a metal, and an insulator's response then doesn't apply to it."], "caution": "The crystal's structure or ground state is in some doubt; see the notes after the results.", "structure": {"cell": {"a": 3.396, "c": 21.187}, "sites": [["W", "1a", 0, 0, 0], ["Mo", "1a", 0, 0, 0.3441], ["Mo", "1b", "1/3", "2/3", 0.686], ["Te", "1a", 0, 0, 0.5986], ["Te", "1a", 0, 0, 0.7734], ["Te", "1b", "1/3", "2/3", 0.2567], ["Te", "1b", "1/3", "2/3", 0.4315], ["S", "1b", "1/3", "2/3", 0.0704], ["S", "1b", "1/3", "2/3", 0.9295]], "relaxed_in": "r²SCAN+rVV10", "starting_structure": "a calculated one from the Alexandria database"}, "values": {"static_permittivity": null, "electronic_permittivity": null, "ionic_permittivity": null, "refractive_index": null, "principal_refractive_indices": null, "birefringence": null, "reflectance_below_the_gap": null, "electronic_polarisability_Å3_per_formula_unit": null, "static_permittivity_tensor": null, "electronic_permittivity_tensor": null, "born_charges_e": null, "infrared_active_frequencies_cm-1": null, "permittivity_that_each_adds": null, "other_optical_frequencies_cm-1": null, "highest_polar_longitudinal_frequency_cm-1": null}, "ground_state": {"method": "r²SCAN+rVV10", "program": "dft", "energy_above_hull_meV_per_atom": 92, "magnetic_order": "none"}, "notes_on_the_results": {"notes": ["No permittivity is given. In r²SCAN+rVV10 the crystal has no gap, so it screens a steady field completely.", "The crystal has no gap in r²SCAN+rVV10, and a separate run found one of 0.09 eV in HSE06. Band gap in HSE06, with spin–orbit coupling: none, or under 0.05 eV, against 0.09 eV without it.", "The remaining notes are on the crystal's structure and ground state.", "The ground state's bands, in r²SCAN+rVV10, touch or overlap only slightly, and that functional can close a real gap."]}}